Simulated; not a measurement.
{"material": "amorphous Mg₀.₈Hf₀.₂O₁.₂ on GaN", "family": "amorphous insulators on GaN and silicon carbide", "design": {"channel": "GaN", "host": "Mg", "guest": "Hf", "share": 0.2, "nitrogen": 0}, "what": "one cell of amorphous Mg₀.₈Hf₀.₂O₁.₂", "formula": "Hf11Mg44O66", "method": "Quenched from the melt with the learned potential PET-MAD, which also gave the vibrations, and relaxed with its cell in r²SCAN (our DFT code). The gap with vibrations is from one snapshot, so its difference from the gap at rest is noisy. A gap is at Γ. It passes over one filled level for every 20 anions, and up to as many empty ones that are spread over fewer than ten atoms. The optical permittivity is from r²SCAN in VASP.", "check_against_measurements": {"summary": "Barriers for holes were compared with 18 photoemission values from three groups, mostly of simple oxides on GaN. A change of insulator within one group's values was 0.63 eV off, against 1.03 eV for predicting no change, but among the metal oxides alone it was hardly better than predicting no change. Barriers for electrons failed the same check (1.6 eV off, no better than no change), and oxynitrides, the interface's own dipole and the other properties are unchecked.", "properties": {"barrier for holes": {"bar": "missed, with an error in a change of 0.63 eV, where 0.5 was allowed and predicting no change gives 1.03", "least_change_taken_as_resolved": "0.65 eV"}}, "failed": {"barrier for electrons": "an error in a change of 1.63 eV, against a bar of 0.50 and 1.60 for predicting no change"}}, "known_limit": "Against 12 measured cases on GaN and SiC, ten of this method's conduction edges were within about 0.8 eV, as often high as low. MgO's was about 3 eV too low, and that of an oxide of Al and Ti 1.5 eV too high. So a change in the barrier for electrons between insulators was no better than predicting none.", "caveats": ["By our own rule, a cell is partly crystallised if its cations' strongest Bragg peak is over half a perfect crystal's. Glassy ones have 0.15 to 0.4 of it, and some lie between.", "The hybrid's gaps of these glasses can miss those of real films by about 2 eV either way. Silica's is 9.9 eV against a measured 8.9 (Afanas'ev and Stesmans, 2000), and MgO's barriers on GaN are 2.3 eV for holes and 0.1 for electrons, against a measured 1.2 and 2.8 (Supardan and colleagues, 2019)."], "quench_ps": 14.1, "partly_crystallised": false, "density_g_cm3": 4.72, "optical_permittivity_zz": 3.186, "gap_ev": {"r2scan": 3.703, "hse06": 4.66, "dielectric_dependent_pbe0": 5.99, "dielectric_dependent_pbe0_with_vibrations": 5.515}, "cations": {"Hf": {"anions_around": 5.727, "median_bond_angstrom": 2.083}, "Mg": {"anions_around": 4.636, "median_bond_angstrom": 2.032}}, "largest_force_left_ev_angstrom": 0.021, "structure_from_learned_potential": {"lattice_angstrom": [[11.297, 0.0, 0.0], [0.0, 11.297, 0.0], [0.0, 0.0, 11.297]], "sites_fractional": [["O", 0.899, 0.9375, 0.5393], ["Hf", 0.7029, 0.664, 0.3646], ["O", 0.3879, 0.0883, 0.9931], ["O", 0.9753, 0.1777, 0.6949], ["Mg", 0.0061, 0.0323, 0.3985], ["O", 0.788, 0.3887, 0.4056], ["Hf", 0.7865, 0.2103, 0.704], ["Mg", 0.2803, 0.1021, 0.6098], ["O", 0.0978, 0.4439, 0.5809], ["Hf", 0.885, 0.6868, 0.7845], ["Mg", 0.0912, 0.5849, 0.4934], ["O", 0.7296, 0.7718, 0.7338], ["O", 0.9395, 0.0222, 0.0801], ["Mg", 0.6462, 0.3779, 0.2987], ["O", 0.2896, 0.4957, 0.7532], ["O", 0.1966, 0.2219, 0.9325], ["O", 0.4659, 0.7379, 0.637], ["O", 0.9344, 0.796, 0.1502], ["Mg", 0.502, 0.5436, 0.9487], ["Mg", 0.4878, 0.0632, 0.1283], ["O", 0.6578, 0.345, 0.6708], ["O", 0.4516, 0.1265, 0.5854], ["O", 0.8909, 0.3479, 0.6244], ["O", 0.6761, 0.812, 0.2347], ["O", 0.3951, 0.096, 0.2926], ["Mg", 0.1472, 0.7868, 0.8426], ["Mg", 0.988, 0.4714, 0.7123], ["Mg", 0.2628, 0.7104, 0.3449], ["Hf", 0.5093, 0.7463, 0.1834], ["Hf", 0.236, 0.0496, 0.9166], ["Mg", 0.0286, 0.2205, 0.8656], ["Mg", 0.2404, 0.3213, 0.787], ["O", 0.9815, 0.8479, 0.78], ["Hf", 0.891, 0.4323, 0.262], ["Mg", 0.4538, 0.4202, 0.7257], ["Mg", 0.771, 0.92, 0.4196], ["O", 0.5593, 0.9613, 0.789], ["Mg", 0.6879, 0.4405, 0.8168], ["O", 0.1746, 0.8992, 0.9961], ["Mg", 0.5499, 0.2701, 0.5507], ["O", 0.5777, 0.6779, 0.0327], ["O", 0.1289, 0.0128, 0.5598], ["O", 0.6686, 0.0653, 0.084], ["Mg", 0.7777, 0.1976, 0.4038], ["O", 0.8165, 0.0304, 0.7683], ["Mg", 0.0725, 0.9229, 0.1431], ["O", 0.0948, 0.7543, 0.4465], ["Mg", 0.9211, 0.9634, 0.9141], ["O", 0.5926, 0.2261, 0.3816], ["Mg", 0.6783, 0.0277, 0.9008], ["Mg", 0.4524, 0.5306, 0.431], ["Mg", 0.367, 0.4753, 0.1645], ["O", 0.5547, 0.548, 0.7887], ["O", 0.9514, 0.1898, 0.4279], ["O", 0.0616, 0.0471, 0.8485], ["Mg", 0.7669, 0.4527, 0.5722], ["Mg", 0.2908, 0.9509, 0.2813], ["O", 0.7723, 0.2895, 0.1929], ["O", 0.8488, 0.7546, 0.3927], ["O", 0.4152, 0.8869, 0.1531], ["O", 0.8943, 0.2581, 0.9756], ["O", 0.8949, 0.509, 0.1002], ["O", 0.2901, 0.3193, 0.1936], ["Mg", 0.9613, 0.6573, 0.0404], ["Mg", 0.1459, 0.4141, 0.2477], ["O", 0.2841, 0.6946, 0.928], ["O", 0.2405, 0.7914, 0.6945], ["O", 0.4113, 0.2789, 0.8159], ["Mg", 0.2637, 0.3966, 0.5332], ["Mg", 0.4823, 0.81, 0.4837], ["O", 0.8176, 0.5247, 0.7478], ["Mg", 0.5177, 0.0698, 0.434], ["Mg", 0.2702, 0.7734, 0.082], ["Mg", 0.0042, 0.3966, 0.0232], ["O", 0.1702, 0.7966, 0.2224], ["O", 0.9739, 0.6403, 0.6312], ["O", 0.6746, 0.1999, 0.8613], ["O", 0.6712, 0.59, 0.5198], ["Mg", 0.0126, 0.7249, 0.2921], ["O", 0.7673, 0.8962, 0.9692], ["O", 0.1326, 0.0364, 0.2718], ["Hf", 0.796, 0.9287, 0.1452], ["Mg", 0.2118, 0.1907, 0.2825], ["O", 0.2055, 0.25, 0.6356], ["Mg", 0.9452, 0.7723, 0.532], ["Mg", 0.675, 0.767, 0.9087], ["O", 0.8306, 0.0237, 0.2991], ["O", 0.4384, 0.4066, 0.5526], ["O", 0.6515, 0.4303, 0.9866], ["Mg", 0.7327, 0.5626, 0.0649], ["O", 0.363, 0.4576, 0.9924], ["O", 0.522, 0.6906, 0.3615], ["O", 0.4857, 0.4389, 0.2891], ["O", 0.3591, 0.6499, 0.1923], ["O", 0.7215, 0.1317, 0.5675], ["O", 0.5215, 0.2509, 0.1084], ["O", 0.7224, 0.5424, 0.243], ["O", 0.3304, 0.8593, 0.4236], ["Mg", 0.4706, 0.1213, 0.7715], ["Hf", 0.9916, 0.0021, 0.6821], ["Hf", 0.0454, 0.277, 0.547], ["Mg", 0.4053, 0.8681, 0.7402], ["O", 0.0124, 0.3178, 0.1945], ["O", 0.1403, 0.5077, 0.0845], ["O", 0.8102, 0.665, 0.9468], ["O", 0.2826, 0.5847, 0.4742], ["O", 0.3155, 0.0194, 0.7625], ["O", 0.0226, 0.5405, 0.3272], ["O", 0.1723, 0.3102, 0.4039], ["Mg", 0.9184, 0.1841, 0.1375], ["Hf", 0.2088, 0.5366, 0.9227], ["O", 0.6145, 0.9198, 0.4893], ["Mg", 0.3713, 0.272, 0.9979], ["Hf", 0.6822, 0.2578, 0.0362], ["Mg", 0.6137, 0.6564, 0.6697], ["Mg", 0.201, 0.8543, 0.5395], ["Mg", 0.4455, 0.2665, 0.27], ["Mg", 0.687, 0.9447, 0.6613], ["Mg", 0.3175, 0.6395, 0.6537], ["O", 0.078, 0.4023, 0.8523], ["O", 0.047, 0.6457, 0.8863]]}, "structure_after_r2scan": {"lattice_angstrom": [[11.207, -0.133, 0.051], [-0.133, 11.477, 0.092], [0.051, 0.092, 11.186]], "sites_fractional": [["O", 0.8992, 0.938, 0.5356], ["Hf", 0.7057, 0.6648, 0.3625], ["O", 0.3856, 0.0879, 0.9943], ["O", 0.9726, 0.1765, 0.6942], ["Mg", 0.0037, 0.0366, 0.399], ["O", 0.7885, 0.3903, 0.4077], ["Hf", 0.783, 0.2077, 0.6979], ["Mg", 0.2773, 0.1084, 0.6136], ["O", 0.0954, 0.4444, 0.5789], ["Hf", 0.8854, 0.6825, 0.7835], ["Mg", 0.0883, 0.5866, 0.494], ["O", 0.7305, 0.7687, 0.7329], ["O", 0.9415, 0.0227, 0.0777], ["Mg", 0.6459, 0.382, 0.2986], ["O", 0.2877, 0.4977, 0.7503], ["O", 0.1911, 0.2178, 0.9374], ["O", 0.469, 0.7395, 0.6395], ["O", 0.9343, 0.7984, 0.148], ["Mg", 0.5129, 0.5344, 0.9508], ["Mg", 0.4891, 0.0643, 0.1283], ["O", 0.6573, 0.3415, 0.6658], ["O", 0.449, 0.1312, 0.5864], ["O", 0.8901, 0.347, 0.6275], ["O", 0.6759, 0.8139, 0.2366], ["O", 0.3929, 0.0961, 0.2936], ["Mg", 0.1483, 0.7874, 0.8409], ["Mg", 0.9886, 0.4687, 0.7164], ["Mg", 0.2596, 0.7125, 0.3465], ["Hf", 0.509, 0.7448, 0.1825], ["Hf", 0.2332, 0.0501, 0.9168], ["Mg", 0.0228, 0.2151, 0.871], ["Mg", 0.2368, 0.3217, 0.7934], ["O", 0.9814, 0.8465, 0.7762], ["Hf", 0.8933, 0.4343, 0.2626], ["Mg", 0.4497, 0.4215, 0.725], ["Mg", 0.7696, 0.9221, 0.4174], ["O", 0.556, 0.9618, 0.7889], ["Mg", 0.6862, 0.4302, 0.8142], ["O", 0.1731, 0.8975, 0.993], ["Mg", 0.5436, 0.276, 0.5477], ["O", 0.5777, 0.6726, 0.0343], ["O", 0.1292, 0.0161, 0.5585], ["O", 0.6722, 0.0662, 0.0842], ["Mg", 0.7754, 0.2022, 0.3983], ["O", 0.8132, 0.0277, 0.7662], ["Mg", 0.0724, 0.9239, 0.1424], ["O", 0.0961, 0.7553, 0.4473], ["Mg", 0.921, 0.9553, 0.914], ["O", 0.5883, 0.2312, 0.3807], ["Mg", 0.6773, 0.0279, 0.8999], ["Mg", 0.4477, 0.5316, 0.423], ["Mg", 0.3598, 0.4776, 0.16], ["O", 0.5582, 0.541, 0.787], ["O", 0.951, 0.1918, 0.4272], ["O", 0.0584, 0.046, 0.8472], ["Mg", 0.7701, 0.4538, 0.5726], ["Mg", 0.2905, 0.9486, 0.2796], ["O", 0.7711, 0.2883, 0.1997], ["O", 0.8502, 0.7598, 0.3909], ["O", 0.4192, 0.8849, 0.1519], ["O", 0.89, 0.255, 0.984], ["O", 0.9003, 0.5091, 0.0973], ["O", 0.2922, 0.3136, 0.1887], ["Mg", 0.9619, 0.6611, 0.0407], ["Mg", 0.1495, 0.4052, 0.2503], ["O", 0.2851, 0.6978, 0.9273], ["O", 0.2417, 0.7918, 0.6915], ["O", 0.4082, 0.2789, 0.8161], ["Mg", 0.2623, 0.4014, 0.5367], ["Mg", 0.4837, 0.8091, 0.4821], ["O", 0.8204, 0.5198, 0.7558], ["Mg", 0.5179, 0.0729, 0.4377], ["Mg", 0.2711, 0.7758, 0.0811], ["Mg", 0.0073, 0.3942, 0.0263], ["O", 0.1715, 0.8014, 0.2225], ["O", 0.9713, 0.6378, 0.6276], ["O", 0.6742, 0.1991, 0.8589], ["O", 0.6787, 0.5916, 0.5205], ["Mg", 0.0117, 0.7285, 0.2927], ["O", 0.7615, 0.8961, 0.9703], ["O", 0.1317, 0.0364, 0.2714], ["Hf", 0.7946, 0.9307, 0.1443], ["Mg", 0.2201, 0.1851, 0.2876], ["O", 0.2026, 0.2531, 0.6403], ["Mg", 0.9452, 0.7746, 0.5326], ["Mg", 0.6755, 0.7654, 0.9091], ["O", 0.8312, 0.0292, 0.2956], ["O", 0.4377, 0.4111, 0.5499], ["O", 0.6568, 0.4265, 0.988], ["Mg", 0.737, 0.5596, 0.0637], ["O", 0.3657, 0.4568, 0.9875], ["O", 0.5239, 0.6888, 0.3631], ["O", 0.4845, 0.4409, 0.2822], ["O", 0.3566, 0.6502, 0.196], ["O", 0.7209, 0.1305, 0.5613], ["O", 0.5244, 0.2464, 0.1065], ["O", 0.7272, 0.5437, 0.2437], ["O", 0.3328, 0.8585, 0.4227], ["Mg", 0.4695, 0.1234, 0.7749], ["Hf", 0.9879, 0.0038, 0.681], ["Hf", 0.0446, 0.2788, 0.5478], ["Mg", 0.4043, 0.8689, 0.7405], ["O", 0.0105, 0.3188, 0.1972], ["O", 0.1525, 0.5027, 0.0889], ["O", 0.8118, 0.67, 0.9491], ["O", 0.2816, 0.5861, 0.4734], ["O", 0.3132, 0.0188, 0.763], ["O", 0.0223, 0.5434, 0.328], ["O", 0.178, 0.3087, 0.4048], ["Mg", 0.9182, 0.1789, 0.1497], ["Hf", 0.2126, 0.5393, 0.9219], ["O", 0.6123, 0.9237, 0.4894], ["Mg", 0.3692, 0.2705, 0.0033], ["Hf", 0.69, 0.2554, 0.0369], ["Mg", 0.6133, 0.6545, 0.669], ["Mg", 0.2008, 0.8599, 0.5381], ["Mg", 0.4477, 0.2672, 0.2655], ["Mg", 0.6842, 0.9415, 0.662], ["Mg", 0.3172, 0.6432, 0.6505], ["O", 0.0789, 0.4012, 0.857], ["O", 0.0486, 0.6442, 0.8853]]}, "run_times": ["r²SCAN and HSE06 on the channel's crystal in our DFT code (4 atoms): 11 s on 16 vCPUs (Intel Xeon).", "melt, quench and vibrations of the glass with PET-MAD, 6 runs (121 atoms): 2,111 to 2,794 s each on 4 vCPUs (AMD EPYC).", "r²SCAN relaxation of the glass in our DFT code, 6 runs (121 atoms): 128 to 686 s each on 16 vCPUs (AMD EPYC, Intel Xeon).", "levels of the glass in our DFT code, once with HSE06 and twice with dielectric-dependent PBE0, 6 runs (121 atoms): 360 to 688 s each on 16 vCPUs (AMD EPYC, Intel Xeon).", "melt and quench of the insulator on the channel with PET-MAD, 10 runs (309 atoms): 792 to 7,498 s each on 16 vCPUs (AMD EPYC, Intel Xeon).", "r²SCAN relaxation of the stack in our DFT code, 10 runs (399 atoms): 351 to 1,493 s each on 16 vCPUs (AMD EPYC, Intel Xeon)."]}